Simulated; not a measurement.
{"formula": "Ag2As2O7", "space_group": "C2/m", "property": "dielectric response", "method": {"name": "r²SCAN finite displacements for the vibrations and the Born charges, by forces and Berry phases, and HSE06 perturbation theory for the electronic permittivity, at 0 K, in its magnetic order", "program": "dft", "known_error": "In our tests of this method on magnetic insulators in which HSE06 gave a value, most of them with a U, the electronic permittivity was typically 5% from the measured one (12 crystals, whose mean errors reached 10%), and the static one typically 7% (15, many measured at room temperature, whose mean errors reached 21%), but no tested crystal had a moment on a 4d or 5d metal."}, "notes": ["Perturbation theory here doesn't take r²SCAN with spin, so the electronic permittivity is HSE06's, on the same structure.", "The indices and the reflectance, at normal incidence, hold well below the gap and above the vibrations, and the polarisability is by Clausius and Mossotti's relation. A single permittivity is a mean over directions, and the single index and the reflectance follow from the mean electronic permittivity. The principal indices are listed lowest first, and the birefringence is their spread.", "Tensors have x along a and y in the plane of a and b, and a Born tensor is that of the atom at its site's listed position, with a row for each direction of the field. An element's sites are numbered in the structure's order.", "The listed frequencies are harmonic, at Γ and transverse, with each degenerate set given once, and a negative one is imaginary. Stability away from Γ wasn't calculated.", "The remaining notes are on the crystal's structure and ground state.", "r²SCAN can choose the wrong magnetic order, or give one to a crystal that really has none."], "caution": "Some of these results are doubtful; see the notes after them.", "structure": {"cell": {"a": 7.48, "b": 8.988, "c": 4.812, "beta": 108.02}, "sites": [["Ag", "4g", 0, 0.3059, 0], ["As", "4i", 0.2061, 0, 0.4104], ["O", "2c", 0, 0, 0.5], ["O", "4i", 0.3799, 0, 0.7362], ["O", "8j", 0.2149, 0.1553, 0.2252]], "relaxed_in": "r²SCAN", "starting_structure": "a calculated one from the Alexandria database"}, "values": {"static_permittivity": null, "electronic_permittivity": 4.9, "ionic_permittivity": null, "refractive_index": 2.21, "principal_refractive_indices": [1.783, 2.242, 2.547], "birefringence": 0.764, "reflectance_below_the_gap": 0.143, "electronic_polarisability_Å3_per_formula_unit": 20.7, "static_permittivity_tensor": null, "electronic_permittivity_tensor": [[3.74, 0, 0.85], [0, 6.49, 0], [0.85, 0, 4.46]], "born_charges_e": [{"site": "Ag", "mean": 2.37, "tensor": [[1.95, 0, 0.36], [0, 3.17, 0], [0.5, 0, 1.98]]}, {"site": "As", "mean": 4.85, "tensor": [[3.76, 0, 0.87], [0, 5.94, 0], [-0.19, 0, 4.85]]}, {"site": "O1", "mean": -2.2, "tensor": [[-3.89, 0, 0.7], [0, -1.3, 0], [0.87, 0, -1.4]]}, {"site": "O2", "mean": -1.86, "tensor": [[-1.38, 0, -0.92], [0, -1.45, 0], [-0.83, 0, -2.74]]}, {"site": "O3", "mean": -2.13, "tensor": [[-1.2, 0.4, -0.33], [0.4, -3.5, 1.56], [0.04, 1.03, -1.7]]}], "infrared_active_frequencies_cm-1": [-76, -61, 88, 117, 206, 251, 266, 285, 362, 386, 452, 748, 804, 818, 931], "permittivity_that_each_adds": null, "other_optical_frequencies_cm-1": [69, 93, 128, 137, 218, 251, 253, 302, 325, 352, 437, 454, 768, 834, 854], "highest_polar_longitudinal_frequency_cm-1": 983}, "ground_state": {"method": "r²SCAN", "program": "dft", "energy_above_hull_meV_per_atom": 51, "magnetic_order": "antiferromagnetic"}, "notes_on_the_results": {"notes": ["The static permittivity is too unsure to count as a result. A vibration at Γ is imaginary, at 76i cm⁻¹, so in r²SCAN the crystal would distort, unless zero-point motion or heat holds it. The ions' response holds only at a minimum. Moving the atoms along the vibration at 76i cm⁻¹ would lower the space group to C2. From the electrons and the real vibrations alone, the static permittivity would be 12.5 along b, and from 7.55 to 9.58 in the plane of a and c, with a mean of 9.86. That leaves out a polar vibration that came out imaginary or at zero, so a real crystal's value may be far higher for a field along that vibration's dipole.", "The lowest optical vibration's kinetic energy is 91% O, and the highest one's 97% O.", "By site, the lowest vibration's kinetic energy is 71% O1 and 20% O3.", "Where the gap without exact exchange is narrow or closed, as it is here, HSE06's electronic permittivity can be far off.", "Whether it has a gap depends on its magnetic state, since it is a metal in at least one other that was tried.", "The structure's symmetry forbids piezoelectricity.", "For comparison, the crystal was relaxed again and calculated wholly in PBEsol, with a U of 5 eV on Ag. Its volume there is 0.8% larger. Its gap on the k-mesh is then 0.67 eV. That gives a mean electronic permittivity of 8.84 and no firm static one, with the lowest vibration at 89i cm⁻¹. That relaxation, and any run in PBEsol with phonons or Berry phases, count in this record's times, but not in its values.", "The remaining notes are on the crystal's structure and ground state.", "Without a U, the gap in r²SCAN of a compound with moments on an open d shell can be several times too narrow."]}, "run_times": {"this_property": ["r²SCAN finite-difference Γ-point phonons with their ground state (22 atoms, 144 k-points, spin-polarised): 5.2 min on 16 vCPUs (AMD EPYC).", "r²SCAN single point with Berry-phase polarisation, 20 runs (22 atoms, 200 k-points, spin-polarised): 33 to 98 s each on 16 vCPUs, summing to 17 min.", "HSE06 single point (22 atoms, 36 k-points, spin-polarised): 38 s on 16 vCPUs (AMD EPYC).", "HSE06 DFPT permittivity and Born charges with their ground state (22 atoms, 36 k-points, further k-points of its own for the field's response, spin-polarised): 7.9 min on 32 vCPUs (AMD EPYC).", "PBEsol+U single point, 4 runs (22 atoms, spin-polarised): from 6 s (20 k-points, light settings) to 9 s (36 k-points) on 4 vCPUs (AMD EPYC), summing to 29 s.", "PBEsol+U single point, 2 runs (22 atoms, spin-polarised): 9 s (144 k-points) and 27 s (160 k-points) on 16 vCPUs.", "PBEsol+U search for the lowest filling of the orbitals, 2 runs (22 atoms, 12 k-points, spin-polarised, light settings): 5 to 8 s each on 4 vCPUs (AMD EPYC).", "PBEsol+U relaxation (22 atoms, 60 k-points, spin-polarised, 6 steps): 11 s on 16 vCPUs (AMD EPYC).", "PBEsol+U single point with band energies, 3 runs (22 atoms, 144 k-points, spin-polarised): from 16 s (bands at 15 k-points) to 31 s (bands at 136 k-points) on 16 vCPUs (Intel Xeon), summing to 67 s.", "PBEsol+U DFPT Γ-point phonons, permittivity and Born charges with their ground state (22 atoms, 144 k-points, further k-points of its own for the field's response, spin-polarised): 5.3 min on 16 vCPUs (Intel Xeon).", "Together these used 12 vCPU-hours."]}}